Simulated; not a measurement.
{"series": "A metal's adatom takes a ligand from the terrace and desorbs (the metal and its face: Co on Co(0001); the atoms of that element that it already has: 0; its other ligands, which are O atoms: 0; the atoms of that element on the cell's terrace: 1)", "what_changes": "the element that it takes", "about": "These values are gathered from the members' own records, and the series may have further members that aren't given here. A pair of members is compared in the methods that have both. The methods disagree on it if two put it in opposite orders, each by more than any stated margin, and it's otherwise too close to tell if one is within that margin. Signs are counted likewise. A percentage is null where the mean size is within the margin. Agreement between methods doesn't show that they're right.", "quantities": [{"quantity": "the barrier to the ligand's uptake, from the lowest earlier minimum, in eV", "methods_and_checks": ["Plane-wave PAW DFT on slabs in the DFT code, with no zero-point terms. A learned potential proposed the structures, r²SCAN+rVV10 converged them, and any other method is a single point on those. This sort of step hasn't been checked against measurements. In a related check of 14 measured bonds of H, O, Cl and I atoms to metals, r²SCAN+rVV10 overbound by a mean 12% (28% in the four with a halogen), where RPBE erred by 5%. The methods' agreement is therefore also counted without them. Each member's path starts from just one arrangement. So a difference of several tenths of an eV, or as much as a barrier itself, may only reflect the side from which the ligand comes, or a missed path."], "members": [{"member": "F", "note": "Its own record lists a doubt. The barrier counts from before a move of 4.3 Å to the path's start, whose own saddle wasn't located. Its path ends 0.32 eV above the lowest adsorbed product found.", "r²SCAN+rVV10": 0.33, "rev-vdW-DF2": 0.36, "RPBE": 0.33}, {"member": "Cl", "note": "Its own record lists a doubt.", "rev-vdW-DF2": 0.27}, {"member": "Br", "note": "Its own record lists a doubt. One of its adsorbed product's ligands still sits in a hollow of the terrace.", "r²SCAN+rVV10": 0.13, "RPBE": 0.25}, {"member": "I", "note": "Its own record lists a doubt. The barrier counts from before a move of 1.3 Å to the path's start, whose own saddle wasn't located. ", "rev-vdW-DF2": 0.18, "RPBE": 0.13}]}, {"quantity": "the reaction energy of the ligand's uptake, to the lowest adsorbed product found, in eV", "methods_and_checks": ["Plane-wave PAW DFT on slabs in the DFT code, with no zero-point terms. A learned potential proposed the structures, r²SCAN+rVV10 converged them, and any other method is a single point on those. This sort of step hasn't been checked against measurements. In a related check of 14 measured bonds of H, O, Cl and I atoms to metals, r²SCAN+rVV10 overbound by a mean 12% (28% in the four with a halogen), where RPBE erred by 5%. The methods' agreement is therefore also counted without them."], "members": [{"member": "F", "note": "Its own record lists a doubt.", "r²SCAN+rVV10": -0.25, "rev-vdW-DF2": -0.3, "RPBE": -0.61}, {"member": "Cl", "note": "Its own record lists a doubt.", "r²SCAN+rVV10": 0.06, "RPBE": -0.24}, {"member": "Br", "note": "Its own record lists a doubt. One of its adsorbed product's ligands still sits in a hollow of the terrace.", "r²SCAN+rVV10": 0.12}, {"member": "I", "note": "Its own record lists a doubt.", "r²SCAN+rVV10": 0.02, "RPBE": 0.07}]}, {"quantity": "the desorption energy of the lowest adsorbed product found, in eV", "methods_and_checks": ["Plane-wave PAW DFT on slabs in the DFT code, with no zero-point terms. A learned potential proposed the structures, r²SCAN+rVV10 converged them, and any other method is a single point on those. This sort of step hasn't been checked against measurements. In a related check of 14 measured bonds of H, O, Cl and I atoms to metals, r²SCAN+rVV10 overbound by a mean 12% (28% in the four with a halogen), where RPBE erred by 5%. The methods' agreement is therefore also counted without them."], "members": [{"member": "F", "note": "Its own record lists a doubt.", "r²SCAN+rVV10": 4.03, "rev-vdW-DF2": 3.88, "RPBE": 3.26}, {"member": "Cl", "note": "Its own record lists a doubt.", "r²SCAN+rVV10": 3.87, "rev-vdW-DF2": 3.74, "RPBE": 3.05}, {"member": "Br", "note": "Its own record lists a doubt. One of its adsorbed product's ligands still sits in a hollow of the terrace.", "r²SCAN+rVV10": 3.88, "rev-vdW-DF2": 3.72, "RPBE": 2.66}, {"member": "I", "note": "Its own record lists a doubt.", "r²SCAN+rVV10": 4.13, "rev-vdW-DF2": 4.06, "RPBE": 2.95}], "agreement": {"margin": 0.03, "all methods but RPBE": {"on_each_member's_sign": {"agree": 4, "disagree": 0}, "on_each_pair's_order": {"agree": 5, "disagree": 0, "too_close_to_tell": 1}}, "all methods": {"on_each_member's_sign": {"agree": 4, "disagree": 0}, "on_each_pair's_order": {"agree": 3, "disagree": 2, "too_close_to_tell": 1}}, "rev-vdW-DF2 against r²SCAN+rVV10": {"on_each_member's_sign": {"agree": 4, "disagree": 0}, "on_each_pair's_order": {"agree": 5, "disagree": 0, "too_close_to_tell": 1}, "mean_difference": -0.128, "mean_absolute_difference_as_percent_of_the_mean_size": 3.2, "mean_absolute_difference_in_changes_between_members_as_percent_of_their_mean_size": 31.2}, "RPBE against r²SCAN+rVV10": {"on_each_member's_sign": {"agree": 4, "disagree": 0}, "on_each_pair's_order": {"agree": 3, "disagree": 2, "too_close_to_tell": 1}, "mean_difference": -0.998, "mean_absolute_difference_as_percent_of_the_mean_size": 25.1, "mean_absolute_difference_in_changes_between_members_as_percent_of_their_mean_size": 183.9}}}, {"quantity": "the reaction energy, to the product in the gas, in eV", "methods_and_checks": ["Plane-wave PAW DFT on slabs in the DFT code, with no zero-point terms. A learned potential proposed the structures, r²SCAN+rVV10 converged them, and any other method is a single point on those. This sort of step hasn't been checked against measurements. In a related check of 14 measured bonds of H, O, Cl and I atoms to metals, r²SCAN+rVV10 overbound by a mean 12% (28% in the four with a halogen), where RPBE erred by 5%. The methods' agreement is therefore also counted without them."], "members": [{"member": "F", "note": "Its own record lists a doubt.", "r²SCAN+rVV10": 3.78, "rev-vdW-DF2": 3.58, "RPBE": 2.66}, {"member": "Cl", "note": "Its own record lists a doubt.", "r²SCAN+rVV10": 3.92, "rev-vdW-DF2": 3.91, "RPBE": 2.81}, {"member": "Br", "note": "Its own record lists a doubt. One of its adsorbed product's ligands still sits in a hollow of the terrace.", "r²SCAN+rVV10": 4.0, "rev-vdW-DF2": 4.01, "RPBE": 2.89}, {"member": "I", "note": "Its own record lists a doubt.", "r²SCAN+rVV10": 4.16, "rev-vdW-DF2": 4.22, "RPBE": 3.02}], "agreement": {"margin": 0.03, "all methods but RPBE": {"on_each_member's_sign": {"agree": 4, "disagree": 0}, "on_each_pair's_order": {"agree": 6, "disagree": 0}}, "all methods": {"on_each_member's_sign": {"agree": 4, "disagree": 0}, "on_each_pair's_order": {"agree": 6, "disagree": 0}}, "rev-vdW-DF2 against r²SCAN+rVV10": {"on_each_member's_sign": {"agree": 4, "disagree": 0}, "on_each_pair's_order": {"agree": 6, "disagree": 0}, "mean_difference": -0.035, "mean_absolute_difference_as_percent_of_the_mean_size": 1.8, "mean_absolute_difference_in_changes_between_members_as_percent_of_their_mean_size": 65.6}, "RPBE against r²SCAN+rVV10": {"on_each_member's_sign": {"agree": 4, "disagree": 0}, "on_each_pair's_order": {"agree": 6, "disagree": 0}, "mean_difference": -1.12, "mean_absolute_difference_as_percent_of_the_mean_size": 28.2, "mean_absolute_difference_in_changes_between_members_as_percent_of_their_mean_size": 8.2}}}]}